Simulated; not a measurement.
{"formula": "V4SnC2P", "space_group": "P-6m2", "property": "relaxed structure and formation energy", "method": {"name": "r²SCAN", "program": "dft", "known_error": "On magnetic metals in our tests, it missed measured formation enthalpies by 0.08 eV per atom and volumes by 2% on average. Its competing phases and elements may have used any of our builds. Put on one zero, their energies agreed within 0.13 meV per atom in nine of ten, but about one magnetic run in fifty ended in another state."}, "notes": ["A learned potential took the relaxation's first steps, and DFT finished it. No distortion of lower symmetry was looked for, except any that an order of spins or orbitals brings, so the crystal may be unstable against one.", "The values with spin–orbit coupling rest on a further run, with no atom moved and the spins started along c. All the others leave it out.", "The hull is built from a list of measured and predicted phases of these elements, in the same method. Most of those were relaxed by a learned potential and then loosely by DFT, which in a few left the potential's cell as it was.", "In our tests the cohesive energies of 22 transition metals missed by 0.4 eV per atom on average, and a compound carries its elements' errors in proportion.", "The states at the Fermi level are averaged over about 0.1 eV.", "A label such as V1 counts that element's sites, in the structure's order.", "Our list of phases has no other structure of this formula, so none was compared.", "r²SCAN puts grey tin, the reference for Sn, about 0.1 eV per atom too far below white tin, the metal (against the real difference in Mehl et al., arXiv:2010.07168). So a metal's formation energy can be about 0.1 eV too high for each Sn atom, as our fit to measured intermetallics also finds, with a wide scatter. That changes its energy above the hull only where elemental Sn is a competing phase.", "r²SCAN can give a metal moments that are too large, or that the real one lacks, and can choose the wrong order."], "caution": "Some of these results are doubtful; see the notes after them.", "structure": {"cell": {"a": 3.069, "c": 11.993}, "sites": [["V", "2g", 0, 0, 0.3645], ["V", "2h", "1/3", "2/3", 0.189], ["Sn", "1a", 0, 0, 0], ["C", "2i", "2/3", "1/3", 0.2718], ["P", "1d", "1/3", "2/3", 0.5]], "relaxed_in": "r²SCAN", "before_relaxation": {"source": "a calculated one from the Open Quantum Materials Database", "space_group": "P-6m2", "cell": {"a": 3.069, "c": 12.053}, "sites": [["V", "2g", 0, 0, 0.364], ["V", "2h", "1/3", "2/3", 0.189], ["Sn", "1a", 0, 0, 0], ["C", "2i", "2/3", "1/3", 0.2716], ["P", "1d", "1/3", "2/3", 0.5]]}}, "values": {"formation_energy_eV_per_atom": -0.595, "energy_above_hull_meV_per_atom": 73, "cohesive_energy_eV_per_atom": 5.66, "band_gap_eV": 0.0, "states_at_fermi_level_per_eV_per_atom": 0.56, "unenhanced_sommerfeld_coefficient_mJ_per_K2_per_mol_of_atoms": 1.31, "density_g_per_cm3": 6.41, "volume_Å3_per_atom": 12.23, "magnetic_order": "antiferromagnetic", "kind_of_order_is_decided_in_this_method": true, "net_moment_μB_per_formula_unit": 0.0, "formation_energy_with_spin_orbit_eV_per_atom": -0.595, "band_gap_with_spin_orbit_eV": 0.0, "states_at_fermi_level_with_spin_orbit_per_eV_per_atom": 0.56, "dimensions_of_bonding": 3, "is_polar": false, "nearest_neighbours_Å": {"V–C": 2.03, "V–P": 2.4, "V–Sn": 2.88}, "neighbours": {"V1": "3 C at 2.09 Å, 3 P at 2.40 Å and 10 V (3 at 2.75, 6 at 3.07 and 1 at 3.25 Å) [VC₃P₃ octahedron, angles 79 to 94°]", "V2": "3 C at 2.03 Å, 9 V (3 at 2.75 and 6 at 3.07 Å) and 3 Sn at 2.88 Å", "Sn": "6 V at 2.88 Å and 6 Sn at 3.07 Å [anticuboctahedron]", "C": "6 V (3 at 2.03 and 3 at 2.09 Å)", "P": "6 V at 2.40 Å"}, "lowest_mixture_of_other_formulas": [{"formula": "V6C5", "space_group": "P3_112", "share_of_atoms": 0.458, "formation_energy_eV_per_atom": -0.662, "structure_is_from": "the Materials Project"}, {"formula": "V18C2P9", "space_group": "Pmma", "share_of_atoms": 0.242, "formation_energy_eV_per_atom": -0.889, "structure_is_from": "the Materials Project"}, {"formula": "V4CP2", "space_group": "P-62m", "share_of_atoms": 0.175, "formation_energy_eV_per_atom": -0.853, "structure_is_from": "the Materials Project"}, {"formula": "Sn", "share_of_atoms": 0.125}], "energy_above_that_mixture_meV_per_atom": 73}, "notes_on_the_results": {"notes": ["Through its 3 C and 3 P, V1 shares a face with 1 V, edges with 9 V, and corners with 9 V (V–C/P–V 137 to 177°). Through its 3 C, V2 shares edges with 3 V, and corners with 9 V (V–C–V 98 to 177°). That count leaves out Sn.", "The formation energy is relative to bcc V, grey Sn, graphite and black P (measured enthalpies usually start from red P or else from white P, which lies higher).", "In its magnetic order, a distortion shifts atoms by up to 0.01 Å, which is averaged out in the structure that is given."]}, "run_times": {"relaxation_and_ground_state": ["The learned potential PET-OMat, first guess at the structure, which DFT may not use (8 atoms): 9 s on 4 vCPUs (AMD EPYC).", "r²SCAN single point, 8 runs: from 11 s (8 atoms, 128 k-points, spin-polarised) to 53 s (16 atoms, 288 k-points, spin-polarised, light settings) on 4 vCPUs (Intel Xeon), summing to 3.3 min.", "r²SCAN single point, 6 runs (16 atoms, spin-polarised): from 11 s (216 k-points, light settings) to 55 s (640 k-points) on 16 vCPUs (Intel Xeon), summing to 2.2 min.", "r²SCAN relaxation, 3 runs (spin-polarised): from 12 s (8 atoms, 576 k-points, 5 steps) to 47 s (16 atoms, 640 k-points, 4 steps) on 16 vCPUs (Intel Xeon), summing to 92 s.", "r²SCAN single point, 2 runs (8 atoms, 432 k-points, spin-polarised, light settings): 1.8 to 1.9 min each on 4 vCPUs (Intel Xeon).", "r²SCAN single point, 2 runs (spin-polarised, light settings): 81 s (16 atoms, 288 k-points) and 90 s (32 atoms, 108 k-points) on 16 vCPUs.", "r²SCAN single point with band energies (16 atoms, 640 k-points, bands at 208 k-points, spin-polarised): 96 s on 16 vCPUs (Intel Xeon).", "r²SCAN single point with density of states (16 atoms, 120 k-points, 960-point k-mesh for the density of states, spin-polarised): 46 s on 16 vCPUs (Intel Xeon).", "r²SCAN+SOC single point with density of states (16 atoms, 120 k-points, 960-point k-mesh for the density of states): 99 s on 16 vCPUs (Intel Xeon).", "Together these used 3.3 vCPU-hours."]}}